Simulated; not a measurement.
{"formula": "Sm3NS3", "space_group": "Pnma", "property": "band gap", "method": {"name": "HSE06, without phonons or spin–orbit coupling", "program": "our DFT code", "known_error": "In our tests on six semiconductors with 4f electrons in the core, HSE06's gap was narrower than the measured one, mostly an edge of absorption, by 0.35 eV on average and by up to 0.6."}, "notes": ["Real 4f levels can lie within the gap, and absorb light below it.", "The remaining notes are on the crystal's structure and ground state.", "Sm is calculated as trivalent, with its 4f electrons held in the core, so their moment and levels are left out. Its PAW file is pslibrary's, regenerated with an added f projector that was set by agreement with VASP.", "Sm's empty 4f level may really lie below the conduction band, and narrow the gap."], "values": {"band_gap_eV": 2.09, "gap_type": "direct", "valence_top_at": "Γ", "conduction_bottom_at": "Γ", "least_direct_gap_eV": 2.09}, "structure": {"cell": {"a": 12.165, "b": 3.944, "c": 13.036}, "sites": [["Sm", "4c", 0.0456, 0.25, 0.1464], ["Sm", "4c", 0.0732, 0.25, 0.6298], ["Sm", "4c", 0.2154, 0.25, 0.863], ["N", "4c", 0.0396, 0.25, 0.7981], ["S", "4c", 0.0889, 0.25, 0.3959], ["S", "4c", 0.274, 0.25, 0.1935], ["S", "4c", 0.3655, 0.25, 0.4928]], "relaxed_in": "r²SCAN", "starting_structure": "a calculated one from the Materials Project"}, "ground_state": {"method": "r²SCAN", "program": "our DFT code", "energy_above_hull_meV_per_atom": 0, "band_gap_eV": 1.59, "magnetic_order_without_4f_moments": "none"}, "run_times": {"this_property": ["Our DFT code, HSE06 single point with band energies (28 atoms, 24 k-points, bands at 5 k-points): 8.4 min on 32 vCPUs (AMD EPYC)."]}}